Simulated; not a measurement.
{"formula": "Sc2IrAl3", "space_group": "P6_3/mmc", "property": "orbital make-up of the electronic states", "method": {"name": "r²SCAN, with Löwdin's projections of the states", "program": "our DFT code", "known_error": "In our tests on 61 crystals, our DFT code and VASP agreed within 0.05 eV on a centre and 1 point on a share nine times in ten, but another choice of orbitals often changes a share by 10 to 60% of itself, and typically moves a centre by 0.1 eV, or by 0.3 for an early metal's d and 0.7 for a metal's p."}, "notes": ["Our DFT code projects the states on free atoms' orbitals, made orthogonal by Löwdin's method, and our own script averages over energy, so counts and shares are approximate.", "A shell's centre is the mean energy of the middle 80% of its filled states, over all its element's atoms, and its marks are the means around their 10% and 90% points. Its count includes its share of the bonds, so a formally empty shell has one too.", "Energies are from the Fermi level, and states are counted down to −12 eV, or −17 for Sc 3d and Al 3p. A shell may have gaps between its marks, so its centre is a mean and needn't be a level. Weight in a distant band can pull a mark far out, and the centre too.", "Densities of states are of both spins, and are converged to about 5%, except beside narrow peaks and in dips. Those at the Fermi level are averaged over about 0.1 eV, so beside a steep edge they take in its tail.", "The rest of the states lies in shells that aren't named, such as most elements' outer s, or in no orbital, as between the atoms. Most metals' empty p shells aren't projected on, so their neighbours' counts and shares take in part of that weight.", "The d shell of Sc is wide enough to take in part of the neighbours' states, so its weight in the filled states and at the Fermi level can be too high.", "These states are calculated without spin–orbit coupling, which would split Ir 5d."], "caution": "The crystal's structure or ground state is in some doubt; see the notes after the results.", "structure": {"cell": {"a": 5.286, "c": 8.45}, "sites": [["Sc", "4f", "1/3", "2/3", 0.0564], ["Ir", "2a", 0, 0, 0], ["Al", "6h", 0.8339, 0.6678, 0.25]], "relaxed_in": "r²SCAN", "starting_structure": "a calculated one from the Open Quantum Materials Database"}, "values": {"filled_shells": {"Sc 3d": {"electrons_per_atom": 1.8, "centre_eV": -1.91, "lower_mark_eV": -5.0, "upper_mark_eV": -0.3}, "Ir 5d": {"electrons_per_atom": 8.1, "centre_eV": -3.19, "lower_mark_eV": -4.8, "upper_mark_eV": -1.6}, "Al 3p": {"electrons_per_atom": 2.5, "centre_eV": -3.42, "lower_mark_eV": -7.3, "upper_mark_eV": -0.8}}, "states_at_the_fermi_level_per_eV_per_atom": 0.25, "mean_states_per_eV_per_atom_in_ranges_from_the_fermi_level": {"−1.5 to 0 eV": 0.52, "−0.3 to 0 eV": 0.48, "0 to 0.3 eV": 0.37, "0 to 1.5 eV": 0.67}, "shares_at_the_fermi_level_percent": {"Sc 3d": 55, "Al 3p": 18, "Ir 5d": 10, "the rest": 16}, "states_at_the_fermi_level_per_eV_per_atom_of_its_element": {"Sc 3d": 0.42, "Ir 5d": 0.16, "Al 3p": 0.091}}, "ground_state": {"method": "r²SCAN", "program": "our DFT code", "energy_above_hull_meV_per_atom": 0, "magnetic_order": "ferromagnetic", "kind_of_order_is_decided_in_this_method": false}, "notes_on_the_results": {"notes": ["Within 1.5 eV of the Fermi level the density of states, per eV and atom and averaged over about 0.1 eV, is highest (1.25) at +0.55 eV. It stays above half of that from +0.33 to +0.97 eV. Within 1.5 eV of the Fermi level it is lowest (0.25) at the Fermi level.", "The remaining notes are on the crystal's structure and ground state.", "The magnetic order is undecided, since the lowest states are too close to rank with confidence. DFT often gives a metal weak moments that the real one lacks, so this one's may not be real."]}, "run_times": {"this_property": ["Our DFT code, r²SCAN single point with density of states (12 atoms, 320 k-points, 1,568-point k-mesh for the density of states, spin-polarised): 32 s on 16 vCPUs (AMD EPYC)."]}}